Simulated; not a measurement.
{"formula": "VW8", "space_group": "I4/mmm", "property": "orbital make-up of the electronic states", "method": {"name": "r²SCAN, with Löwdin's projections of the states", "program": "our DFT code", "known_error": "In our tests on 61 crystals, our DFT code and VASP agreed within 0.05 eV on a centre and 1 point on a share nine times in ten, but another choice of orbitals often changes a share by 10 to 60% of itself, and typically moves a centre by 0.1 eV, or by 0.3 for an early metal's d and 0.7 for a metal's p."}, "notes": ["Our DFT code projects the states on free atoms' orbitals, made orthogonal by Löwdin's method, and our own script averages over energy, so counts and shares are approximate.", "A shell's centre is the mean energy of the middle 80% of its filled states, over all its element's atoms, and its marks are the means around their 10% and 90% points. Its count includes its share of the bonds, so a formally empty shell has one too.", "Energies are from the Fermi level, and states are counted down to −17 eV. A shell may have gaps between its marks, so its centre is a mean and needn't be a level. Weight in a distant band can pull a mark far out, and the centre too.", "Densities of states are of both spins, and are converged to about 5%, except beside narrow peaks and in dips. Those at the Fermi level are averaged over about 0.1 eV, so beside a steep edge they take in its tail.", "The rest of the states lies in shells that aren't named, such as most elements' outer s, or in no orbital, as between the atoms. Most metals' empty p shells aren't projected on, so their neighbours' counts and shares take in part of that weight.", "These states are calculated without spin–orbit coupling, which would split W 5d."], "values": {"filled_shells": {"V 3d": {"electrons_per_atom": 3.9, "centre_eV": -1.96, "lower_mark_eV": -4.2, "upper_mark_eV": -0.7}, "W 5d": {"electrons_per_atom": 4.9, "centre_eV": -3.04, "lower_mark_eV": -5.3, "upper_mark_eV": -1.2}}, "states_at_the_fermi_level_per_eV_per_atom": 0.35, "mean_states_per_eV_per_atom_in_ranges_from_the_fermi_level": {"−1.5 to 0 eV": 0.66, "−0.3 to 0 eV": 0.36, "0 to 0.3 eV": 0.38, "0 to 1.5 eV": 0.61}, "shares_at_the_fermi_level_percent": {"W 5d": 67, "V 3d": 15, "the rest": 18}, "states_at_the_fermi_level_per_eV_per_atom_of_its_element": {"V 3d": 0.48, "W 5d": 0.26}}, "structure": {"cell": {"a": 9.447, "c": 3.151}, "sites": [["V", "2a", 0, 0, 0], ["W", "8h", 0.3347, 0.3347, 0], ["W", "8i", 0.3321, 0, 0]], "relaxed_in": "r²SCAN", "starting_structure": "a calculated one from the Open Quantum Materials Database"}, "ground_state": {"method": "r²SCAN", "program": "our DFT code", "energy_above_hull_meV_per_atom": 4, "magnetic_order": "none"}, "notes_on_the_results": {"notes": ["Within 1.5 eV of the Fermi level the density of states, per eV and atom and averaged over about 0.1 eV, is highest (1.26) at the lower end of that range. Within 1.5 eV of the Fermi level it is lowest (0.33) at −0.40 eV."]}, "run_times": {"this_property": ["Our DFT code, r²SCAN single point with density of states (9 atoms, 12×12×12 k-mesh, 22×22×22 k-mesh for the density of states): 40 s on 16 vCPUs (AMD EPYC)."]}}